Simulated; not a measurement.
{"material": "Au on AlGaN₂(000-1)", "family": "contacts to nitride semiconductors", "design": {"semiconductor": "AlGaN2", "face": "(000-1)", "contact": "Au"}, "name": "Au on AlGaN₂(000-1)", "semiconductor": "AlGaN2", "semiconductor_face": "(000-1)", "contact": "Au", "contact_structure": "fcc", "contact_space_group": "Fm-3m", "spin": "none, so any magnetic order is left out", "terminating_element": null, "segregated_element": null, "method": "Periodic cells of alternating semiconductor and contact, each with two interfaces and its own orientation of the contact, which takes the strain. The learned potential PET-MAD chose each cell's endings and arrangement. Our DFT code then relaxed all but the semiconductor's middle in r²SCAN (PAW, 480 eV). A barrier joins r²SCAN's Fermi level to the bulk's HSE06 band edges through the electrostatic potential in that middle, with spin–orbit coupling in the valence edge. It is the named face's, and the interface energy is the mean of that face's and the opposite one's. The interface energy is against the bulk semiconductor and the strained contact, whose strain energy is the learned potential's, at the chemical potentials given, which are in the middle of any range that is left free, and against the pure element for any added atoms. That with no reservoir has each cell at the potentials that favour it least, of those that the two crystals allow with the difference between the two mixed elements held as given. A relaxation has settled once its forces are under 0.12 eV/Å and the next step promises under 0.03 eV, or once they are under 0.35 eV/Å and two steps have gained under 0.03 eV.", "check_against_measurements": {"summary": "This method failed its comparison with measurements on such contacts. Against published electron barriers of 13 contacts on GaN and AlN, it was 1.16 eV off (root mean square), though studies of n-type and p-type layers differ by more than that among themselves. Within one study, the difference between two contacts was 1.00 eV off, which is worse than the 0.42 eV of predicting none. AlGaN₂, BN, most compounds and interface energies are unchecked. That comparison came before the search was made to favour stoichiometric faces, and a rerun of most of its cases was still worse than predicting none. The calculated gaps of GaN and AlN are 3.15 and 5.61 eV, against a measured 3.43 (Liu et al., MRS Proceedings) and 6.02 (Physical Review B 82, 075208, 2010). So these values are this method's, and aren't known to be a real contact's.", "properties": {}}, "notes": ["across this face the ordered alloy is a stack of pure planes, and each face is tried with only three of its four endings, so which parent compound's layer the contact meets, and a surplus of up to a plane, needn't be a preference", "on this polar face the barrier is rough, as the potential's slope in the semiconductor's middle is followed in a straight line to the face", "every interface is clean and at 0 K; the search lets the outer 3 to 4 Å of each crystal mix, which for a reactive metal can take up most or all of the contact, as that may be only 11 Å thick", "the search is short and can miss the lowest arrangement, and the barriers have no image lowering or band bending", "the k-mesh is shifted to leave out the zone's centre, so states at a band's very edge aren't sampled; a negative barrier means that the Fermi level lies in the band, and its size is rough", "VASP supplied the band edges' small steps from the k-mesh to the true extrema, and the spin–orbit shift", "the two mixed elements' chemical potentials differ as the energies of formation of AlN and GaN do, or as nearly as the contact allows", "in choosing the cells, any more or less N than a stoichiometric face has was priced at whichever end of the semiconductor's range of chemical potentials favours it least", "AlGaN₂ is an ordered crystal, which stands for the alloy with equal parts", "the search could add or remove outer atoms, so the element that meets the contact needn't be the one that usually ends this face"], "caution": "Some of these results are doubtful; see the notes after them.", "electron_barrier_eV": 3.4, "hole_barrier_eV": 0.79, "hse06_band_gap_eV": 4.18, "interface_energy_J_per_m2": 1.63, "interface_energy_with_no_reservoir_J_per_m2": 1.68, "values_are": "means over the cells", "cells_without_a_result": 0, "barrier_standard_error_eV": 0.27, "barrier_standard_error_is": "from these cells' scatter", "chemical_potentials_against_the_elements_eV": {"Al": -2.6, "Ga": -0.65, "N": -0.65, "Au": 0.0}, "cells": [{"contact_face": "(111)", "contact_strains_percent": [-4.9, -4.9], "area_angstrom2": 60.0, "formula": "Al35Au52Ga28N63", "electron_barrier_eV": 3.86, "hole_barrier_eV": 0.32, "interface_energy_J_per_m2": 1.52, "rough_electron_barrier_at_the_opposite_face_eV": 1.41, "k_mesh": [4, 4, 1], "largest_force_eV_per_angstrom": 0.072, "relaxation_settled": true, "thickest_mixed_layer_angstrom": 0.0, "contact_atoms": 52, "contact_atoms_over_3.6_angstrom_from_the_semiconductors": 36, "structure_from_the_learned_potential": {"lattice_angstrom": [[6.291, 5.448, 0.0], [-7.864, 2.724, 0.0], [-3.448, -2.274, 38.471]], "species": ["Au", "Au", "Au", "Au", "Au", "Au", "Au", "Au", "Au", "Au", "Au", "Au", "Au", "Au", "Au", "Au", "Au", "Au", "Al", "Al", "Al", "Al", "Al", "Al", "Al", "N", "N", "N", "N", "N", "N", "N", "Ga", "Ga", "Ga", "Ga", "Ga", "Ga", "Ga", "N", "N", "N", "N", "N", "N", "N", "Al", "Al", "Al", "Al", "Al", "Al", "Al", "N", "N", "N", "N", "N", "N", "N", "Ga", "Ga", "Ga", "Ga", "Ga", "Ga", "Ga", "N", "N", "N", "N", "N", "N", "N", "Al", "Al", "Al", "Al", "Al", "Al", "Al", "N", "N", "N", "N", "N", "N", "N", "Ga", "Ga", "Ga", "Ga", "Ga", "Ga", "Ga", "N", "N", "N", "N", "N", "N", "N", "Al", "Al", "Al", "Al", "Al", "Al", "Al", "N", "N", "N", "N", "N", "N", "N", "Ga", "Ga", "Ga", "Ga", "Ga", "Ga", "Ga", "N", "N", "N", "N", "N", "N", "N", "Al", "Al", "Al", "Al", "Al", "Al", "Al", "N", "N", "N", "N", "N", "N", "N", "Au", "Au", "Au", "Au", "Au", "Au", "Au", "Au", "Au", "Au", "Au", "Au", "Au", "Au", "Au", "Au", "Au", "Au", "Au", "Au", "Au", "Au", "Au", "Au", "Au", "Au", "Au", "Au", "Au", "Au", "Au", "Au", "Au", "Au"], "cartesian_positions_angstrom": [[-3.093, 4.208, -15.625], [-0.467, 3.31, -15.607], [-1.002, 6.033, -15.617], [4.245, 4.215, -15.606], [1.627, 5.123, -15.6], [-2.57, 1.488, -15.598], [2.156, 2.397, -15.561], [-5.193, 2.394, -15.561], [0.05, 0.586, -15.538], [-2.024, 2.978, -12.999], [-2.617, 5.688, -13.0], [0.028, 4.847, -12.995], [2.618, 3.913, -12.898], [-4.683, 3.896, -12.899], [0.56, 2.085, -12.888], [4.76, 5.67, -12.885], [2.169, 6.647, -12.894], [-0.488, 7.53, -12.879], [3.15, 5.445, -10.532], [-7.858, 2.725, -10.506], [1.576, 2.716, -10.502], [-4.721, 2.72, -10.504], [-3.144, 5.44, -10.474], [-0.001, 5.45, -10.474], [-1.566, 2.722, -10.467], [3.15, 3.632, -9.917], [-1.573, 0.905, -9.914], [1.577, 6.349, -9.917], [-1.575, 6.357, -9.912], [-3.146, 3.624, -9.912], [-6.288, 3.629, -9.904], [0.008, 3.631, -9.912], [3.145, 3.632, -7.922], [-1.572, 0.904, -7.921], [-6.29, 3.63, -7.919], [1.576, 6.354, -7.923], [-1.572, 6.356, -7.918], [-3.146, 3.629, -7.917], [0.004, 3.63, -7.917], [-3.145, 5.447, -7.287], [-1.572, 2.722, -7.287], [0.001, 5.447, -7.287], [3.146, 5.446, -7.285], [1.575, 2.723, -7.284], [-4.717, 2.721, -7.284], [-0.0, -0.001, -7.284], [-4.717, 2.722, -5.374], [-3.145, 5.447, -5.375], [-1.571, 2.722, -5.374], [0.002, 5.448, -5.375], [0.001, -0.001, -5.373], [1.575, 2.723, -5.374], [3.147, 5.447, -5.374], [-6.29, 3.631, -4.82], [3.146, 3.631, -4.82], [-3.144, 3.63, -4.821], [-1.573, 6.354, -4.821], [-1.572, 0.906, -4.82], [0.001, 3.631, -4.821], [1.574, 6.354, -4.82], [-6.291, 3.632, -2.846], [3.145, 3.632, -2.846], [-3.145, 3.632, -2.846], [-1.573, 6.356, -2.846], [-1.573, 0.908, -2.846], [0.0, 3.632, -2.846], [1.573, 6.356, -2.846], [-4.718, 2.724, -2.178], [-3.145, 5.448, -2.178], [-1.573, 2.724, -2.178], [0.0, 5.448, -2.178], [0.0, 0.0, -2.178], [1.573, 2.724, -2.178], [3.145, 5.448, -2.178], [-4.718, 2.724, -0.286], [-3.145, 5.448, -0.286], [-1.573, 2.724, -0.286], [0.0, 5.448, -0.286], [0.0, 0.0, -0.286], [1.573, 2.724, -0.286], [3.145, 5.448, -0.286], [-6.291, 3.632, 0.286], [3.145, 3.632, 0.286], [-3.145, 3.632, 0.286], [-1.573, 6.356, 0.286], [-1.573, 0.908, 0.286], [0.0, 3.632, 0.286], [1.573, 6.356, 0.286], [-6.291, 3.632, 2.252], [3.145, 3.632, 2.252], [-3.145, 3.632, 2.252], [-1.573, 6.356, 2.252], [-1.573, 0.908, 2.252], [0.0, 3.632, 2.252], [1.573, 6.356, 2.252], [-4.718, 2.724, 2.919], [-3.145, 5.448, 2.919], [-1.573, 2.724, 2.919], [0.0, 5.448, 2.919], [0.0, 0.0, 2.919], [1.573, 2.724, 2.919], [3.145, 5.448, 2.919], [-4.716, 2.726, 4.822], [-3.144, 5.448, 4.823], [-1.571, 2.724, 4.822], [0.001, 5.448, 4.822], [0.0, 0.0, 4.822], [1.574, 2.724, 4.823], [3.145, 5.449, 4.823], [-6.291, 3.631, 5.382], [3.146, 3.632, 5.382], [-3.144, 3.632, 5.383], [-1.572, 6.356, 5.383], [-1.573, 0.908, 5.382], [0.0, 3.632, 5.383], [1.571, 6.357, 5.382], [1.571, 6.356, 7.356], [3.144, 3.634, 7.354], [-1.571, 0.911, 7.357], [-3.145, 3.631, 7.357], [-0.002, 3.634, 7.358], [-6.291, 3.633, 7.356], [-1.571, 6.357, 7.357], [-3.147, 5.45, 7.994], [3.145, 5.451, 7.995], [-4.72, 2.724, 7.999], [-7.864, 2.725, 8.002], [1.57, 2.726, 7.997], [-1.574, 2.725, 8.007], [-0.0, 5.448, 8.006], [-3.143, 5.449, 9.91], [3.146, 5.452, 9.912], [1.571, 2.723, 9.915], [-4.717, 2.723, 9.919], [-7.861, 2.723, 9.924], [-1.572, 2.724, 9.931], [0.002, 5.445, 9.931], [3.146, 3.634, 10.384], [-3.146, 3.636, 10.395], [-6.287, 3.632, 10.394], [-1.572, 6.354, 10.4], [-1.572, 0.907, 10.402], [1.574, 6.356, 10.401], [0.001, 3.627, 10.411], [3.102, 3.676, 12.512], [-3.22, 3.698, 12.546], [-1.542, 0.823, 12.547], [1.657, 6.362, 12.546], [-1.627, 6.278, 12.548], [-6.277, 3.671, 12.549], [0.0, 3.607, 12.572], [-0.217, 7.388, 14.82], [-1.782, 2.842, 14.839], [0.827, 1.966, 15.022], [-4.427, 3.757, 15.027], [0.307, 4.696, 15.078], [-2.326, 5.559, 15.094], [2.422, 6.494, 15.134], [5.046, 5.567, 15.139], [2.927, 3.768, 15.168], [-1.797, 7.096, 17.66], [3.444, 5.279, 17.748], [-3.891, 5.272, 17.705], [0.812, 6.183, 17.639], [1.345, 3.457, 17.704], [-5.991, 3.456, 17.568], [-1.278, 4.363, 17.654], [-0.748, 1.654, 17.645], [-3.366, 2.552, 17.636], [4.483, 4.065, 20.319], [1.859, 4.974, 20.296], [2.385, 2.247, 20.27], [-0.763, 5.883, 20.254], [-0.238, 3.156, 20.263], [0.29, 0.433, 20.238], [-2.859, 4.064, 20.263], [-2.332, 1.342, 20.277], [-4.958, 2.25, 20.214]]}, "structure_relaxed_in_r2scan": {"lattice_angstrom": [[6.291, 5.448, 0.0], [-7.864, 2.724, 0.0], [-3.496, -2.273, 38.465]], "species": ["Au", "Au", "Au", "Au", "Au", "Au", "Au", "Au", "Au", "Au", "Au", "Au", "Au", "Au", "Au", "Au", "Au", "Au", "Al", "Al", "Al", "Al", "Al", "Al", "Al", "N", "N", "N", "N", "N", "N", "N", "Ga", "Ga", "Ga", "Ga", "Ga", "Ga", "Ga", "N", "N", "N", "N", "N", "N", "N", "Al", "Al", "Al", "Al", "Al", "Al", "Al", "N", "N", "N", "N", "N", "N", "N", "Ga", "Ga", "Ga", "Ga", "Ga", "Ga", "Ga", "N", "N", "N", "N", "N", "N", "N", "Al", "Al", "Al", "Al", "Al", "Al", "Al", "N", "N", "N", "N", "N", "N", "N", "Ga", "Ga", "Ga", "Ga", "Ga", "Ga", "Ga", "N", "N", "N", "N", "N", "N", "N", "Al", "Al", "Al", "Al", "Al", "Al", "Al", "N", "N", "N", "N", "N", "N", "N", "Ga", "Ga", "Ga", "Ga", "Ga", "Ga", "Ga", "N", "N", "N", "N", "N", "N", "N", "Al", "Al", "Al", "Al", "Al", "Al", "Al", "N", "N", "N", "N", "N", "N", "N", "Au", "Au", "Au", "Au", "Au", "Au", "Au", "Au", "Au", "Au", "Au", "Au", "Au", "Au", "Au", "Au", "Au", "Au", "Au", "Au", "Au", "Au", "Au", "Au", "Au", "Au", "Au", "Au", "Au", "Au", "Au", "Au", "Au", "Au"], "cartesian_positions_angstrom": [[-3.099, 4.2, -15.66], [-0.476, 3.303, -15.628], [-1.007, 6.021, -15.642], [4.238, 4.203, -15.663], [1.619, 5.111, -15.649], [-2.572, 1.479, -15.646], [2.152, 2.387, -15.569], [-5.193, 2.383, -15.583], [0.048, 0.577, -15.558], [-2.018, 2.973, -12.986], [-2.624, 5.681, -12.987], [0.028, 4.859, -12.982], [2.621, 3.93, -12.913], [-4.684, 3.895, -12.89], [0.568, 2.092, -12.878], [4.766, 5.67, -12.883], [2.171, 6.653, -12.898], [-0.492, 7.533, -12.859], [3.142, 5.448, -10.536], [-7.854, 2.722, -10.502], [1.57, 2.715, -10.509], [-4.722, 2.729, -10.517], [-3.148, 5.442, -10.48], [-0.0, 5.452, -10.479], [-1.57, 2.728, -10.47], [3.145, 3.631, -9.912], [-1.573, 0.908, -9.91], [1.572, 6.357, -9.907], [-1.576, 6.354, -9.9], [-3.147, 3.63, -9.899], [-6.29, 3.631, -9.893], [0.003, 3.633, -9.902], [3.143, 3.634, -7.932], [-1.574, 0.905, -7.93], [-6.29, 3.632, -7.927], [1.576, 6.358, -7.931], [-1.573, 6.356, -7.925], [-3.148, 3.631, -7.925], [0.003, 3.631, -7.925], [-3.148, 5.449, -7.28], [-1.572, 2.723, -7.281], [0.002, 5.448, -7.28], [3.145, 5.448, -7.28], [1.575, 2.724, -7.278], [-4.718, 2.723, -7.276], [-0.001, 0.0, -7.278], [-4.718, 2.723, -5.374], [-3.146, 5.448, -5.376], [-1.573, 2.724, -5.376], [0.001, 5.448, -5.376], [-0.0, 0.0, -5.375], [1.574, 2.724, -5.375], [3.145, 5.448, -5.376], [-6.291, 3.632, -4.817], [3.146, 3.632, -4.817], [-3.145, 3.632, -4.818], [-1.572, 6.356, -4.818], [-1.573, 0.908, -4.818], [0.0, 3.632, -4.818], [1.573, 6.355, -4.817], [-6.291, 3.632, -2.846], [3.145, 3.632, -2.846], [-3.145, 3.632, -2.846], [-1.573, 6.356, -2.846], [-1.573, 0.908, -2.846], [0.0, 3.632, -2.846], [1.573, 6.356, -2.846], [-4.718, 2.724, -2.178], [-3.145, 5.448, -2.178], [-1.573, 2.724, -2.178], [0.0, 5.448, -2.178], [0.0, 0.0, -2.178], [1.573, 2.724, -2.178], [3.145, 5.448, -2.178], [-4.718, 2.724, -0.286], [-3.145, 5.448, -0.286], [-1.573, 2.724, -0.286], [0.0, 5.448, -0.286], [0.0, 0.0, -0.286], [1.573, 2.724, -0.286], [3.145, 5.448, -0.286], [-6.291, 3.632, 0.286], [3.145, 3.632, 0.286], [-3.145, 3.632, 0.286], [-1.573, 6.356, 0.286], [-1.573, 0.908, 0.286], [0.0, 3.632, 0.286], [1.573, 6.356, 0.286], [-6.291, 3.632, 2.252], [3.145, 3.632, 2.252], [-3.145, 3.632, 2.252], [-1.573, 6.356, 2.252], [-1.573, 0.908, 2.252], [0.0, 3.632, 2.252], [1.573, 6.356, 2.252], [-4.718, 2.724, 2.919], [-3.145, 5.448, 2.919], [-1.573, 2.724, 2.919], [0.0, 5.448, 2.919], [0.0, 0.0, 2.919], [1.573, 2.724, 2.919], [3.145, 5.448, 2.919], [-4.718, 2.724, 4.825], [-3.145, 5.449, 4.826], [-1.573, 2.725, 4.825], [-0.0, 5.448, 4.825], [0.0, 0.001, 4.826], [1.573, 2.725, 4.826], [3.146, 5.449, 4.825], [-6.29, 3.633, 5.381], [3.146, 3.633, 5.38], [-3.146, 3.633, 5.381], [-1.572, 6.357, 5.381], [-1.572, 0.91, 5.381], [-0.0, 3.633, 5.382], [1.572, 6.356, 5.381], [1.571, 6.356, 7.358], [3.145, 3.636, 7.357], [-1.574, 0.912, 7.36], [-3.145, 3.633, 7.359], [-0.002, 3.635, 7.36], [-6.291, 3.634, 7.359], [-1.572, 6.358, 7.36], [-3.146, 5.451, 7.999], [3.144, 5.452, 8.003], [-4.718, 2.724, 8.003], [-7.864, 2.727, 8.003], [1.572, 2.727, 8.0], [-1.573, 2.727, 8.009], [-0.0, 5.45, 8.01], [-3.147, 5.454, 9.911], [3.144, 5.453, 9.916], [1.573, 2.729, 9.912], [-4.718, 2.724, 9.916], [-7.868, 2.728, 9.916], [-1.573, 2.728, 9.926], [-0.002, 5.448, 9.928], [3.145, 3.637, 10.404], [-3.148, 3.64, 10.409], [-6.289, 3.636, 10.401], [-1.576, 6.361, 10.412], [-1.577, 0.913, 10.415], [1.57, 6.357, 10.423], [0.002, 3.631, 10.423], [3.119, 3.671, 12.547], [-3.221, 3.704, 12.542], [-1.559, 0.889, 12.562], [1.605, 6.335, 12.572], [-1.616, 6.346, 12.55], [-6.28, 3.635, 12.535], [0.033, 3.58, 12.569], [-0.161, 7.38, 14.76], [-1.74, 2.829, 14.766], [0.87, 1.972, 14.98], [-4.382, 3.756, 15.037], [0.36, 4.691, 15.05], [-2.275, 5.543, 15.077], [2.481, 6.495, 15.148], [5.105, 5.544, 15.123], [2.977, 3.768, 15.212], [-1.815, 7.09, 17.643], [3.429, 5.274, 17.752], [-3.913, 5.267, 17.716], [0.794, 6.179, 17.596], [1.322, 3.452, 17.682], [-6.017, 3.451, 17.518], [-1.297, 4.357, 17.612], [-0.772, 1.65, 17.598], [-3.387, 2.549, 17.643], [4.475, 4.061, 20.327], [1.848, 4.969, 20.277], [2.371, 2.243, 20.245], [-0.773, 5.879, 20.21], [-0.252, 3.153, 20.212], [0.277, 0.428, 20.19], [-2.87, 4.061, 20.243], [-2.343, 1.337, 20.263], [-4.971, 2.246, 20.166]]}}, {"contact_face": "(111)", "contact_strains_percent": [-4.9, -4.9], "area_angstrom2": 60.0, "formula": "Al35Au52Ga28N63", "electron_barrier_eV": 3.85, "hole_barrier_eV": 0.33, "interface_energy_J_per_m2": 1.53, "rough_electron_barrier_at_the_opposite_face_eV": 1.41, "k_mesh": [4, 4, 1], "largest_force_eV_per_angstrom": 0.079, "relaxation_settled": true, "thickest_mixed_layer_angstrom": 0.0, "contact_atoms": 52, "contact_atoms_over_3.6_angstrom_from_the_semiconductors": 36, "structure_from_the_learned_potential": {"lattice_angstrom": [[6.291, 5.448, 0.0], [-7.864, 2.724, 0.0], [-0.565, 0.156, 38.508]], "species": ["Au", "Au", "Au", "Au", "Au", "Au", "Au", "Au", "Au", "Au", "Au", "Au", "Au", "Au", "Au", "Au", "Au", "Au", "Al", "Al", "Al", "Al", "Al", "Al", "Al", "N", "N", "N", "N", "N", "N", "N", "Ga", "Ga", "Ga", "Ga", "Ga", "Ga", "Ga", "N", "N", "N", "N", "N", "N", "N", "Al", "Al", "Al", "Al", "Al", "Al", "Al", "N", "N", "N", "N", "N", "N", "N", "Ga", "Ga", "Ga", "Ga", "Ga", "Ga", "Ga", "N", "N", "N", "N", "N", "N", "N", "Al", "Al", "Al", "Al", "Al", "Al", "Al", "N", "N", "N", "N", "N", "N", "N", "Ga", "Ga", "Ga", "Ga", "Ga", "Ga", "Ga", "N", "N", "N", "N", "N", "N", "N", "Al", "Al", "Al", "Al", "Al", "Al", "Al", "N", "N", "N", "N", "N", "N", "N", "Ga", "Ga", "Ga", "Ga", "Ga", "Ga", "Ga", "N", "N", "N", "N", "N", "N", "N", "Al", "Al", "Al", "Al", "Al", "Al", "Al", "N", "N", "N", "N", "N", "N", "N", "Au", "Au", "Au", "Au", "Au", "Au", "Au", "Au", "Au", "Au", "Au", "Au", "Au", "Au", "Au", "Au", "Au", "Au", "Au", "Au", "Au", "Au", "Au", "Au", "Au", "Au", "Au", "Au", "Au", "Au", "Au", "Au", "Au", "Au"], "cartesian_positions_angstrom": [[1.644, 4.616, -15.612], [-3.073, 3.71, -15.599], [-5.691, 4.61, -15.609], [-0.987, 5.525, -15.591], [4.265, 3.711, -15.597], [-2.544, 0.993, -15.585], [-0.45, 2.802, -15.601], [-5.171, 1.89, -15.574], [0.073, 0.08, -15.564], [3.227, 4.942, -12.994], [1.175, 3.071, -12.998], [0.58, 5.784, -12.987], [-4.099, 4.908, -12.924], [-6.187, 3.046, -12.894], [-2.045, 6.748, -12.898], [-3.578, 2.177, -12.885], [-1.487, 4.002, -12.888], [-0.921, 1.303, -12.876], [0.002, 0.001, -10.525], [-1.575, 2.72, -10.511], [-4.712, 2.724, -10.504], [-3.14, 5.442, -10.502], [-0.0, 5.441, -10.476], [1.578, 2.724, -10.466], [3.146, 5.449, -10.462], [-6.291, 3.63, -9.914], [-1.569, 6.357, -9.915], [-1.569, 0.904, -9.91], [-0.002, 3.626, -9.91], [1.571, 6.358, -9.91], [-3.143, 3.629, -9.907], [3.154, 3.629, -9.91], [-3.144, 3.631, -7.921], [-6.29, 3.629, -7.92], [-1.573, 6.357, -7.921], [-1.569, 0.908, -7.919], [-0.002, 3.63, -7.917], [1.573, 6.358, -7.916], [3.149, 3.629, -7.915], [1.573, 2.722, -7.286], [3.146, 5.447, -7.286], [0.0, 5.447, -7.286], [-4.718, 2.725, -7.284], [-3.142, 5.447, -7.283], [0.001, -0.001, -7.284], [-1.573, 2.722, -7.282], [-4.716, 2.724, -5.373], [-3.143, 5.447, -5.373], [-1.572, 2.723, -5.373], [0.0, 5.447, -5.374], [0.002, -0.0, -5.374], [1.574, 2.723, -5.374], [3.147, 5.448, -5.374], [-6.29, 3.63, -4.818], [3.146, 3.631, -4.82], [-3.145, 3.631, -4.818], [-1.572, 6.355, -4.818], [-1.572, 0.907, -4.818], [0.001, 3.631, -4.819], [1.572, 6.354, -4.82], [-6.291, 3.632, -2.846], [3.145, 3.632, -2.846], [-3.145, 3.632, -2.846], [-1.573, 6.356, -2.846], [-1.573, 0.908, -2.846], [0.0, 3.632, -2.846], [1.573, 6.356, -2.846], [-4.718, 2.724, -2.178], [-3.145, 5.448, -2.178], [-1.573, 2.724, -2.178], [0.0, 5.448, -2.178], [0.0, 0.0, -2.178], [1.573, 2.724, -2.178], [3.145, 5.448, -2.178], [-4.718, 2.724, -0.286], [-3.145, 5.448, -0.286], [-1.573, 2.724, -0.286], [0.0, 5.448, -0.286], [0.0, 0.0, -0.286], [1.573, 2.724, -0.286], [3.145, 5.448, -0.286], [-6.291, 3.632, 0.286], [3.145, 3.632, 0.286], [-3.145, 3.632, 0.286], [-1.573, 6.356, 0.286], [-1.573, 0.908, 0.286], [0.0, 3.632, 0.286], [1.573, 6.356, 0.286], [-6.291, 3.632, 2.252], [3.145, 3.632, 2.252], [-3.145, 3.632, 2.252], [-1.573, 6.356, 2.252], [-1.573, 0.908, 2.252], [0.0, 3.632, 2.252], [1.573, 6.356, 2.252], [-4.718, 2.724, 2.919], [-3.145, 5.448, 2.919], [-1.573, 2.724, 2.919], [0.0, 5.448, 2.919], [0.0, 0.0, 2.919], [1.573, 2.724, 2.919], [3.145, 5.448, 2.919], [-4.716, 2.725, 4.822], [-3.144, 5.448, 4.82], [-1.571, 2.724, 4.821], [0.0, 5.448, 4.821], [0.001, 0.0, 4.821], [1.574, 2.724, 4.821], [3.147, 5.447, 4.822], [-6.291, 3.632, 5.381], [3.146, 3.63, 5.383], [-3.144, 3.632, 5.383], [-1.574, 6.356, 5.383], [-1.572, 0.908, 5.381], [0.001, 3.631, 5.381], [1.573, 6.356, 5.379], [1.574, 6.356, 7.353], [0.001, 3.631, 7.356], [-6.291, 3.634, 7.357], [-1.57, 0.909, 7.357], [3.147, 3.628, 7.36], [-1.575, 6.358, 7.36], [-3.141, 3.635, 7.36], [-4.717, 2.725, 7.994], [3.146, 5.447, 7.994], [-0.001, 5.449, 7.995], [-1.571, 2.723, 8.005], [-7.862, 2.726, 8.006], [1.572, 2.724, 8.006], [-3.145, 5.449, 8.015], [-4.714, 2.726, 9.907], [3.151, 5.444, 9.907], [-0.001, 5.446, 9.908], [-1.569, 2.721, 9.926], [-7.859, 2.725, 9.926], [1.573, 2.724, 9.927], [-3.143, 5.447, 9.942], [1.575, 6.354, 10.376], [-6.284, 3.631, 10.4], [-1.572, 0.904, 10.399], [-3.143, 3.627, 10.404], [0.0, 3.633, 10.401], [-1.567, 6.356, 10.406], [3.145, 3.633, 10.406], [1.574, 6.345, 12.504], [-6.126, 3.61, 12.546], [-0.068, 3.77, 12.548], [-1.664, 0.78, 12.546], [-1.488, 6.466, 12.553], [-3.095, 3.504, 12.554], [3.016, 3.649, 12.555], [0.005, 1.779, 14.7], [-3.14, 5.411, 14.733], [-2.596, 2.672, 15.106], [4.191, 5.389, 15.109], [-5.218, 3.597, 15.118], [2.08, 3.577, 15.112], [-1.048, 7.252, 15.121], [-0.538, 4.514, 15.124], [1.574, 6.315, 15.163], [0.004, 6.003, 17.742], [2.635, 5.097, 17.733], [-2.619, 6.91, 17.674], [-2.088, 4.196, 17.676], [0.539, 3.274, 17.65], [-4.703, 5.094, 17.672], [-4.186, 2.379, 17.738], [-1.56, 1.473, 17.645], [-6.814, 3.28, 17.662], [-0.506, 4.481, 20.3], [2.116, 3.573, 20.294], [-3.126, 5.392, 20.283], [-2.599, 2.667, 20.306], [0.019, 1.758, 20.26], [-5.226, 3.576, 20.311], [1.592, 6.3, 20.319], [4.216, 5.392, 20.31], [-1.032, 7.209, 20.319]]}, "structure_relaxed_in_r2scan": {"lattice_angstrom": [[6.291, 5.448, 0.0], [-7.864, 2.724, 0.0], [-0.545, 0.155, 38.481]], "species": ["Au", "Au", "Au", "Au", "Au", "Au", "Au", "Au", "Au", "Au", "Au", "Au", "Au", "Au", "Au", "Au", "Au", "Au", "Al", "Al", "Al", "Al", "Al", "Al", "Al", "N", "N", "N", "N", "N", "N", "N", "Ga", "Ga", "Ga", "Ga", "Ga", "Ga", "Ga", "N", "N", "N", "N", "N", "N", "N", "Al", "Al", "Al", "Al", "Al", "Al", "Al", "N", "N", "N", "N", "N", "N", "N", "Ga", "Ga", "Ga", "Ga", "Ga", "Ga", "Ga", "N", "N", "N", "N", "N", "N", "N", "Al", "Al", "Al", "Al", "Al", "Al", "Al", "N", "N", "N", "N", "N", "N", "N", "Ga", "Ga", "Ga", "Ga", "Ga", "Ga", "Ga", "N", "N", "N", "N", "N", "N", "N", "Al", "Al", "Al", "Al", "Al", "Al", "Al", "N", "N", "N", "N", "N", "N", "N", "Ga", "Ga", "Ga", "Ga", "Ga", "Ga", "Ga", "N", "N", "N", "N", "N", "N", "N", "Al", "Al", "Al", "Al", "Al", "Al", "Al", "N", "N", "N", "N", "N", "N", "N", "Au", "Au", "Au", "Au", "Au", "Au", "Au", "Au", "Au", "Au", "Au", "Au", "Au", "Au", "Au", "Au", "Au", "Au", "Au", "Au", "Au", "Au", "Au", "Au", "Au", "Au", "Au", "Au", "Au", "Au", "Au", "Au", "Au", "Au"], "cartesian_positions_angstrom": [[1.649, 4.624, -15.633], [-3.066, 3.721, -15.621], [-5.687, 4.619, -15.646], [-0.982, 5.532, -15.619], [4.271, 3.718, -15.623], [-2.543, 1.001, -15.598], [-0.443, 2.812, -15.638], [-5.167, 1.896, -15.614], [0.074, 0.092, -15.626], [3.228, 4.943, -12.98], [1.184, 3.058, -12.99], [0.576, 5.768, -12.972], [-4.087, 4.908, -12.907], [-6.18, 3.043, -12.915], [-2.033, 6.739, -12.902], [-3.584, 2.172, -12.852], [-1.486, 3.976, -12.879], [-0.92, 1.289, -12.886], [-0.007, 0.003, -10.534], [-1.576, 2.725, -10.524], [-4.709, 2.72, -10.502], [-3.146, 5.439, -10.506], [-0.006, 5.441, -10.483], [1.571, 2.729, -10.473], [3.144, 5.45, -10.471], [-6.292, 3.632, -9.915], [-1.574, 6.356, -9.909], [-1.576, 0.907, -9.902], [-0.003, 3.63, -9.899], [1.568, 6.353, -9.9], [-3.145, 3.63, -9.896], [3.147, 3.63, -9.902], [-3.144, 3.631, -7.928], [-6.292, 3.629, -7.932], [-1.575, 6.359, -7.931], [-1.57, 0.91, -7.929], [-0.004, 3.631, -7.926], [1.571, 6.356, -7.924], [3.148, 3.63, -7.925], [1.572, 2.722, -7.282], [3.146, 5.448, -7.28], [-0.003, 5.449, -7.279], [-4.72, 2.725, -7.279], [-3.144, 5.448, -7.278], [0.0, 0.0, -7.279], [-1.574, 2.723, -7.275], [-4.719, 2.725, -5.376], [-3.145, 5.448, -5.375], [-1.573, 2.723, -5.374], [-0.0, 5.448, -5.376], [-0.0, -0.0, -5.375], [1.572, 2.724, -5.377], [3.145, 5.447, -5.376], [-6.291, 3.632, -4.817], [3.145, 3.631, -4.818], [-3.146, 3.632, -4.817], [-1.572, 6.356, -4.817], [-1.573, 0.907, -4.817], [-0.0, 3.632, -4.817], [1.573, 6.356, -4.818], [-6.291, 3.632, -2.846], [3.145, 3.632, -2.846], [-3.145, 3.632, -2.846], [-1.573, 6.356, -2.846], [-1.573, 0.908, -2.846], [0.0, 3.632, -2.846], [1.573, 6.356, -2.846], [-4.718, 2.724, -2.178], [-3.145, 5.448, -2.178], [-1.573, 2.724, -2.178], [0.0, 5.448, -2.178], [0.0, 0.0, -2.178], [1.573, 2.724, -2.178], [3.145, 5.448, -2.178], [-4.718, 2.724, -0.286], [-3.145, 5.448, -0.286], [-1.573, 2.724, -0.286], [0.0, 5.448, -0.286], [0.0, 0.0, -0.286], [1.573, 2.724, -0.286], [3.145, 5.448, -0.286], [-6.291, 3.632, 0.286], [3.145, 3.632, 0.286], [-3.145, 3.632, 0.286], [-1.573, 6.356, 0.286], [-1.573, 0.908, 0.286], [0.0, 3.632, 0.286], [1.573, 6.356, 0.286], [-6.291, 3.632, 2.252], [3.145, 3.632, 2.252], [-3.145, 3.632, 2.252], [-1.573, 6.356, 2.252], [-1.573, 0.908, 2.252], [0.0, 3.632, 2.252], [1.573, 6.356, 2.252], [-4.718, 2.724, 2.919], [-3.145, 5.448, 2.919], [-1.573, 2.724, 2.919], [0.0, 5.448, 2.919], [0.0, 0.0, 2.919], [1.573, 2.724, 2.919], [3.145, 5.448, 2.919], [-4.717, 2.724, 4.826], [-3.144, 5.448, 4.825], [-1.572, 2.724, 4.826], [0.001, 5.448, 4.826], [0.001, -0.001, 4.825], [1.574, 2.724, 4.825], [3.147, 5.447, 4.826], [-6.29, 3.632, 5.381], [3.147, 3.631, 5.383], [-3.144, 3.633, 5.382], [-1.573, 6.356, 5.383], [-1.571, 0.907, 5.381], [0.002, 3.631, 5.381], [1.574, 6.355, 5.38], [1.575, 6.355, 7.357], [0.003, 3.63, 7.36], [-6.289, 3.632, 7.36], [-1.57, 0.906, 7.359], [3.148, 3.629, 7.362], [-1.573, 6.357, 7.363], [-3.142, 3.634, 7.361], [-4.715, 2.723, 7.999], [3.148, 5.446, 8.001], [0.001, 5.448, 7.999], [-1.57, 2.722, 8.002], [-7.86, 2.725, 8.009], [1.575, 2.722, 8.009], [-3.144, 5.448, 8.015], [-4.714, 2.722, 9.91], [3.148, 5.446, 9.914], [0.001, 5.447, 9.91], [-1.57, 2.722, 9.914], [-7.861, 2.724, 9.927], [1.576, 2.722, 9.925], [-3.143, 5.448, 9.936], [1.575, 6.354, 10.399], [-6.284, 3.628, 10.421], [-1.572, 0.908, 10.414], [-3.144, 3.628, 10.411], [0.003, 3.631, 10.408], [-1.567, 6.356, 10.419], [3.146, 3.634, 10.426], [1.576, 6.338, 12.544], [-6.123, 3.589, 12.56], [-0.067, 3.718, 12.547], [-1.635, 0.858, 12.556], [-1.501, 6.426, 12.562], [-3.083, 3.542, 12.552], [3.031, 3.651, 12.568], [0.056, 1.793, 14.654], [-3.11, 5.413, 14.683], [-2.539, 2.663, 15.077], [4.245, 5.388, 15.089], [-5.165, 3.612, 15.132], [2.121, 3.586, 15.14], [-0.995, 7.265, 15.098], [-0.503, 4.542, 15.094], [1.628, 6.324, 15.209], [-0.044, 5.995, 17.718], [2.592, 5.091, 17.731], [-2.658, 6.904, 17.621], [-2.135, 4.192, 17.613], [0.489, 3.269, 17.598], [-4.75, 5.089, 17.681], [-4.225, 2.373, 17.727], [-1.604, 1.466, 17.626], [-6.857, 3.276, 17.615], [-0.522, 4.481, 20.251], [2.101, 3.574, 20.258], [-3.136, 5.393, 20.231], [-2.611, 2.667, 20.266], [0.007, 1.76, 20.194], [-5.238, 3.576, 20.269], [1.578, 6.301, 20.288], [4.202, 5.394, 20.269], [-1.049, 7.209, 20.272]]}}, {"contact_face": "(311)", "contact_strains_percent": [-2.4, -6.6], "area_angstrom2": 51.4, "formula": "Al30Au39Ga25N54", "electron_barrier_eV": 2.94, "hole_barrier_eV": 1.24, "interface_energy_J_per_m2": 1.75, "rough_electron_barrier_at_the_opposite_face_eV": 1.37, "k_mesh": [4, 4, 1], "largest_force_eV_per_angstrom": 0.077, "relaxation_settled": true, "thickest_mixed_layer_angstrom": 0.0, "contact_atoms": 39, "contact_atoms_over_3.6_angstrom_from_the_semiconductors": 25, "structure_from_the_learned_potential": {"lattice_angstrom": [[-3.145, 5.448, 0.0], [-6.291, -5.448, 0.0], [0.161, 1.352, 37.711]], "species": ["Au", "Au", "Au", "Au", "Au", "Au", "Au", "Au", "Au", "Au", "Au", "Al", "Al", "Al", "Al", "Al", "Al", "N", "N", "N", "N", "N", "N", "Ga", "Ga", "Ga", "Ga", "Ga", "Ga", "N", "N", "N", "N", "N", "N", "Al", "Al", "Al", "Al", "Al", "Al", "N", "N", "N", "N", "N", "N", "Ga", "Ga", "Ga", "Ga", "Ga", "Ga", "N", "N", "N", "N", "N", "N", "Al", "Al", "Al", "Al", "Al", "Al", "N", "N", "N", "N", "N", "N", "Ga", "Ga", "Ga", "Ga", "Ga", "Ga", "N", "N", "N", "N", "N", "N", "Al", "Al", "Al", "Al", "Al", "Al", "N", "N", "N", "N", "N", "N", "Ga", "Ga", "Ga", "Ga", "Ga", "Ga", "N", "N", "N", "N", "N", "N", "Al", "Al", "Al", "Al", "Al", "Al", "N", "N", "N", "N", "N", "N", "Ga", "Au", "Au", "Au", "Au", "Au", "Au", "Au", "Au", "Au", "Au", "Au", "Au", "Au", "Au", "Au", "Au", "Au", "Au", "Au", "Au", "Au", "Au", "Au", "Au", "Au", "Au", "Au", "Au"], "cartesian_positions_angstrom": [[-3.967, -0.294, -15.339], [-4.663, -3.035, -15.273], [-3.238, 2.445, -15.228], [-8.645, -0.29, -15.168], [-6.59, 0.018, -13.044], [-5.278, 2.35, -13.01], [-7.928, -2.308, -12.984], [-3.96, 4.667, -12.878], [-3.009, 0.803, -12.897], [-4.376, -1.546, -12.826], [-5.744, -3.899, -12.798], [-0.017, 0.014, -10.497], [-4.728, 2.725, -10.496], [-6.288, -0.009, -10.486], [-4.736, -2.716, -10.488], [-3.145, -0.003, -10.467], [-7.854, -2.732, -10.464], [-3.148, 3.63, -9.932], [-7.86, 0.904, -9.922], [-4.723, 0.909, -9.919], [-3.146, -1.82, -9.903], [-6.296, -1.812, -9.891], [-1.575, 0.909, -9.884], [-7.862, 0.906, -7.922], [-3.145, 3.631, -7.926], [-4.718, 0.908, -7.922], [-3.144, -1.819, -7.915], [-6.29, -1.815, -7.91], [-1.571, 0.907, -7.906], [-4.715, 2.723, -7.285], [-9.432, -0.004, -7.285], [-4.717, -2.728, -7.283], [-3.148, -0.002, -7.282], [-6.29, 0.002, -7.281], [-7.866, -2.722, -7.28], [-6.289, 0.001, -5.372], [-4.716, 2.724, -5.374], [-4.717, -2.726, -5.373], [-3.146, -0.001, -5.373], [-7.864, -2.723, -5.372], [0.003, -0.002, -5.374], [-7.863, 0.907, -4.817], [-3.145, -1.818, -4.818], [-6.29, -1.817, -4.818], [-4.718, 0.908, -4.817], [-3.146, 3.631, -4.816], [-1.572, 0.907, -4.819], [-7.864, 0.908, -2.846], [-3.145, -1.816, -2.846], [-6.291, -1.816, -2.846], [-4.718, 0.908, -2.846], [-3.145, 3.632, -2.846], [-1.573, 0.908, -2.846], [-6.291, 0.0, -2.178], [-4.718, 2.724, -2.178], [-4.718, -2.724, -2.178], [-3.145, 0.0, -2.178], [-7.864, -2.724, -2.178], [0.0, 0.0, -2.178], [-6.291, 0.0, -0.286], [-4.718, 2.724, -0.286], [-4.718, -2.724, -0.286], [-3.145, 0.0, -0.286], [-7.864, -2.724, -0.286], [0.0, 0.0, -0.286], [-7.864, 0.908, 0.286], [-3.145, -1.816, 0.286], [-6.291, -1.816, 0.286], [-4.718, 0.908, 0.286], [-3.145, 3.632, 0.286], [-1.573, 0.908, 0.286], [-7.864, 0.908, 2.252], [-3.145, -1.816, 2.252], [-6.291, -1.816, 2.252], [-4.718, 0.908, 2.252], [-3.145, 3.632, 2.252], [-1.573, 0.908, 2.252], [-6.291, 0.0, 2.919], [-4.718, 2.724, 2.919], [-4.718, -2.724, 2.919], [-3.145, 0.0, 2.919], [-7.864, -2.724, 2.919], [0.0, 0.0, 2.919], [-6.288, 0.001, 4.817], [-4.715, 2.724, 4.819], [-4.718, -2.724, 4.817], [-3.144, 0.002, 4.814], [-7.864, -2.724, 4.817], [-0.001, -0.001, 4.819], [-7.864, 0.906, 5.379], [-3.144, -1.812, 5.379], [-6.293, -1.817, 5.38], [-4.714, 0.907, 5.39], [-3.144, 3.63, 5.389], [-1.575, 0.908, 5.388], [-3.141, -1.805, 7.342], [-6.3, -1.815, 7.347], [-7.861, 0.901, 7.347], [-1.575, 0.908, 7.361], [-4.715, 0.905, 7.364], [-3.142, 3.633, 7.364], [-4.713, -2.719, 7.972], [-6.289, -0.004, 8.005], [-0.002, 0.005, 8.004], [-4.727, 2.729, 8.006], [-1.572, 2.719, 8.019], [-3.142, -0.003, 8.043], [-4.739, -2.734, 9.849], [-4.71, 2.72, 9.904], [-6.283, -0.004, 9.92], [-0.007, 0.003, 9.919], [-1.569, 2.715, 9.943], [-3.136, 0.018, 9.964], [-7.861, 0.914, 10.365], [-3.151, 3.634, 10.382], [-6.273, -1.819, 10.405], [-4.72, 0.912, 10.422], [-1.563, 0.905, 10.479], [-3.168, -1.832, 10.483], [-3.398, -2.089, 12.352], [-3.071, 3.633, 12.523], [-7.824, 0.916, 12.532], [-4.807, 1.251, 12.568], [-6.2, -1.96, 12.562], [-1.333, 0.845, 12.693], [-3.243, -0.473, 14.228], [-7.802, -0.927, 14.582], [-6.412, 2.098, 14.69], [-3.613, 2.351, 14.865], [-6.033, -3.018, 15.111], [-0.809, -0.141, 15.466], [-5.454, -0.223, 15.834], [-2.224, 3.347, 17.038], [-3.037, 0.635, 17.006], [-7.854, 0.679, 17.004], [-3.867, -2.099, 17.107], [-6.233, -1.279, 18.482], [-6.966, -4.017, 18.364], [-5.404, 1.437, 18.367], [-1.444, -1.302, 18.321], [-3.81, -0.503, 19.743], [-4.633, -3.242, 19.813], [-3.014, 2.218, 19.724], [-8.572, -0.501, 19.805], [-1.452, 0.302, 21.168], [-5.372, 3.001, 21.075], [-6.986, -2.447, 21.226], [-6.196, 0.254, 21.186]]}, "structure_relaxed_in_r2scan": {"lattice_angstrom": [[-3.145, 5.448, 0.0], [-6.291, -5.448, 0.0], [0.127, 1.376, 37.629]], "species": ["Au", "Au", "Au", "Au", "Au", "Au", "Au", "Au", "Au", "Au", "Au", "Al", "Al", "Al", "Al", "Al", "Al", "N", "N", "N", "N", "N", "N", "Ga", "Ga", "Ga", "Ga", "Ga", "Ga", "N", "N", "N", "N", "N", "N", "Al", "Al", "Al", "Al", "Al", "Al", "N", "N", "N", "N", "N", "N", "Ga", "Ga", "Ga", "Ga", "Ga", "Ga", "N", "N", "N", "N", "N", "N", "Al", "Al", "Al", "Al", "Al", "Al", "N", "N", "N", "N", "N", "N", "Ga", "Ga", "Ga", "Ga", "Ga", "Ga", "N", "N", "N", "N", "N", "N", "Al", "Al", "Al", "Al", "Al", "Al", "N", "N", "N", "N", "N", "N", "Ga", "Ga", "Ga", "Ga", "Ga", "Ga", "N", "N", "N", "N", "N", "N", "Al", "Al", "Al", "Al", "Al", "Al", "N", "N", "N", "N", "N", "N", "Ga", "Au", "Au", "Au", "Au", "Au", "Au", "Au", "Au", "Au", "Au", "Au", "Au", "Au", "Au", "Au", "Au", "Au", "Au", "Au", "Au", "Au", "Au", "Au", "Au", "Au", "Au", "Au", "Au"], "cartesian_positions_angstrom": [[-3.969, -0.322, -15.342], [-4.592, -3.089, -15.248], [-3.261, 2.414, -15.212], [-8.601, -0.342, -15.141], [-6.641, 0.014, -13.002], [-5.319, 2.352, -12.992], [-7.99, -2.33, -12.958], [-3.996, 4.663, -12.854], [-3.069, 0.776, -12.892], [-4.439, -1.562, -12.815], [-5.793, -3.91, -12.784], [-0.009, 0.023, -10.51], [-4.722, 2.732, -10.513], [-6.279, -0.005, -10.491], [-4.732, -2.717, -10.507], [-3.138, 0.005, -10.484], [-7.851, -2.726, -10.478], [-3.145, 3.636, -9.928], [-7.852, 0.907, -9.915], [-4.717, 0.915, -9.917], [-3.142, -1.814, -9.909], [-6.292, -1.81, -9.891], [-1.57, 0.916, -9.886], [-7.859, 0.91, -7.935], [-3.144, 3.637, -7.942], [-4.716, 0.914, -7.936], [-3.143, -1.814, -7.934], [-6.288, -1.811, -7.925], [-1.569, 0.912, -7.922], [-4.714, 2.729, -7.285], [-9.431, 0.002, -7.283], [-4.715, -2.723, -7.282], [-3.146, 0.003, -7.283], [-6.286, 0.006, -7.281], [-7.864, -2.717, -7.28], [-6.289, 0.003, -5.378], [-4.716, 2.726, -5.38], [-4.717, -2.723, -5.379], [-3.146, 0.001, -5.379], [-7.864, -2.721, -5.378], [0.002, 0.001, -5.379], [-7.863, 0.909, -4.816], [-3.145, -1.815, -4.817], [-6.29, -1.815, -4.817], [-4.718, 0.91, -4.816], [-3.146, 3.634, -4.816], [-1.572, 0.909, -4.818], [-7.864, 0.908, -2.846], [-3.145, -1.816, -2.846], [-6.291, -1.816, -2.846], [-4.718, 0.908, -2.846], [-3.145, 3.632, -2.846], [-1.573, 0.908, -2.846], [-6.291, 0.0, -2.178], [-4.718, 2.724, -2.178], [-4.718, -2.724, -2.178], [-3.145, 0.0, -2.178], [-7.864, -2.724, -2.178], [0.0, 0.0, -2.178], [-6.291, 0.0, -0.286], [-4.718, 2.724, -0.286], [-4.718, -2.724, -0.286], [-3.145, 0.0, -0.286], [-7.864, -2.724, -0.286], [0.0, 0.0, -0.286], [-7.864, 0.908, 0.286], [-3.145, -1.816, 0.286], [-6.291, -1.816, 0.286], [-4.718, 0.908, 0.286], [-3.145, 3.632, 0.286], [-1.573, 0.908, 0.286], [-7.864, 0.908, 2.252], [-3.145, -1.816, 2.252], [-6.291, -1.816, 2.252], [-4.718, 0.908, 2.252], [-3.145, 3.632, 2.252], [-1.573, 0.908, 2.252], [-6.291, 0.0, 2.919], [-4.718, 2.724, 2.919], [-4.718, -2.724, 2.919], [-3.145, 0.0, 2.919], [-7.864, -2.724, 2.919], [0.0, 0.0, 2.919], [-6.289, 0.001, 4.818], [-4.715, 2.725, 4.821], [-4.719, -2.723, 4.819], [-3.144, 0.003, 4.816], [-7.864, -2.724, 4.82], [-0.001, -0.0, 4.819], [-7.864, 0.907, 5.379], [-3.144, -1.812, 5.38], [-6.293, -1.815, 5.382], [-4.716, 0.908, 5.39], [-3.144, 3.633, 5.39], [-1.574, 0.908, 5.389], [-3.139, -1.803, 7.342], [-6.298, -1.812, 7.35], [-7.86, 0.904, 7.344], [-1.572, 0.909, 7.362], [-4.711, 0.908, 7.364], [-3.138, 3.638, 7.365], [-4.712, -2.72, 7.974], [-6.289, 0.003, 8.004], [0.004, 0.009, 8.014], [-4.722, 2.733, 8.002], [-1.569, 2.721, 8.019], [-3.139, -0.001, 8.039], [-4.739, -2.728, 9.852], [-4.706, 2.722, 9.898], [-6.28, 0.007, 9.918], [-0.006, 0.011, 9.929], [-1.569, 2.718, 9.94], [-3.135, 0.022, 9.96], [-7.855, 0.921, 10.408], [-3.149, 3.64, 10.394], [-6.275, -1.806, 10.396], [-4.716, 0.919, 10.42], [-1.564, 0.91, 10.488], [-3.164, -1.83, 10.473], [-3.381, -2.133, 12.335], [-2.992, 3.693, 12.512], [-7.857, 0.968, 12.578], [-4.802, 1.258, 12.551], [-6.192, -1.9, 12.533], [-1.372, 0.824, 12.695], [-3.331, -0.522, 14.203], [-7.759, -0.983, 14.611], [-6.274, 2.139, 14.713], [-3.482, 2.317, 14.793], [-5.941, -3.08, 14.974], [-0.844, -0.147, 15.31], [-5.475, -0.196, 15.875], [-2.257, 3.339, 17.051], [-3.03, 0.608, 16.957], [-7.926, 0.659, 16.974], [-3.952, -2.141, 17.129], [-6.278, -1.274, 18.465], [-6.997, -4.03, 18.354], [-5.414, 1.429, 18.313], [-1.467, -1.31, 18.238], [-3.818, -0.508, 19.683], [-4.663, -3.263, 19.795], [-3.012, 2.217, 19.68], [-8.603, -0.52, 19.786], [-1.47, 0.311, 21.156], [-5.384, 2.984, 20.986], [-7.002, -2.451, 21.317], [-6.204, 0.214, 21.166]]}}, {"contact_face": "(311)", "contact_strains_percent": [-2.4, -6.6], "area_angstrom2": 51.4, "formula": "Al30Au39Ga25N54", "electron_barrier_eV": 2.94, "hole_barrier_eV": 1.25, "interface_energy_J_per_m2": 1.74, "rough_electron_barrier_at_the_opposite_face_eV": 1.35, "k_mesh": [4, 4, 1], "largest_force_eV_per_angstrom": 0.086, "relaxation_settled": true, "thickest_mixed_layer_angstrom": 0.0, "contact_atoms": 39, "contact_atoms_over_3.6_angstrom_from_the_semiconductors": 25, "structure_from_the_learned_potential": {"lattice_angstrom": [[-3.145, 5.448, 0.0], [-6.291, -5.448, 0.0], [1.587, 3.748, 37.731]], "species": ["Au", "Au", "Au", "Au", "Au", "Au", "Au", "Au", "Au", "Au", "Au", "Al", "Al", "Al", "Al", "Al", "Al", "N", "N", "N", "N", "N", "N", "Ga", "Ga", "Ga", "Ga", "Ga", "Ga", "N", "N", "N", "N", "N", "N", "Al", "Al", "Al", "Al", "Al", "Al", "N", "N", "N", "N", "N", "N", "Ga", "Ga", "Ga", "Ga", "Ga", "Ga", "N", "N", "N", "N", "N", "N", "Al", "Al", "Al", "Al", "Al", "Al", "N", "N", "N", "N", "N", "N", "Ga", "Ga", "Ga", "Ga", "Ga", "Ga", "N", "N", "N", "N", "N", "N", "Al", "Al", "Al", "Al", "Al", "Al", "N", "N", "N", "N", "N", "N", "Ga", "Ga", "Ga", "Ga", "Ga", "Ga", "N", "N", "N", "N", "N", "N", "Al", "Al", "Al", "Al", "Al", "Al", "N", "N", "N", "N", "N", "N", "Ga", "Au", "Au", "Au", "Au", "Au", "Au", "Au", "Au", "Au", "Au", "Au", "Au", "Au", "Au", "Au", "Au", "Au", "Au", "Au", "Au", "Au", "Au", "Au", "Au", "Au", "Au", "Au", "Au"], "cartesian_positions_angstrom": [[-5.643, -2.947, -15.334], [-3.228, 5.222, -15.299], [-4.862, -0.214, -15.231], [-3.962, 2.485, -15.168], [-1.885, 2.692, -13.041], [-6.864, -0.424, -13.009], [-3.219, 0.364, -12.983], [-5.54, 1.89, -12.88], [-4.585, -1.964, -12.911], [-5.954, -4.31, -12.84], [-4.174, 4.227, -12.803], [-4.735, 2.738, -10.504], [-6.302, 0.001, -10.504], [-1.572, 2.714, -10.492], [-0.016, 0.006, -10.496], [-4.716, -2.728, -10.477], [-3.137, -0.008, -10.47], [-4.722, 0.906, -9.938], [-3.142, 3.628, -9.925], [-6.295, -1.816, -9.928], [-7.864, 0.904, -9.908], [-1.576, 0.91, -9.897], [-3.148, -1.816, -9.89], [-4.718, 0.907, -7.93], [-3.144, 3.63, -7.926], [-6.291, -1.816, -7.927], [-7.862, 0.905, -7.919], [-1.571, 0.909, -7.914], [-3.144, -1.817, -7.911], [-6.288, -0.002, -7.289], [-4.714, 2.72, -7.288], [-6.29, -5.452, -7.286], [-3.147, 0.002, -7.284], [-7.862, -2.722, -7.285], [-4.721, -2.726, -7.285], [-6.289, -0.001, -5.376], [-4.716, 2.722, -5.375], [-4.718, -2.725, -5.375], [-3.145, 0.0, -5.374], [-7.862, -2.724, -5.375], [0.002, -0.002, -5.375], [-7.863, 0.906, -4.82], [-3.145, -1.818, -4.821], [-6.29, -1.817, -4.819], [-4.718, 0.907, -4.818], [-3.145, 3.63, -4.819], [-1.572, 0.907, -4.82], [-7.864, 0.908, -2.846], [-3.145, -1.816, -2.846], [-6.291, -1.816, -2.846], [-4.718, 0.908, -2.846], [-3.145, 3.632, -2.846], [-1.573, 0.908, -2.846], [-6.291, 0.0, -2.178], [-4.718, 2.724, -2.178], [-4.718, -2.724, -2.178], [-3.145, 0.0, -2.178], [-7.864, -2.724, -2.178], [0.0, 0.0, -2.178], [-6.291, 0.0, -0.286], [-4.718, 2.724, -0.286], [-4.718, -2.724, -0.286], [-3.145, 0.0, -0.286], [-7.864, -2.724, -0.286], [0.0, 0.0, -0.286], [-7.864, 0.908, 0.286], [-3.145, -1.816, 0.286], [-6.291, -1.816, 0.286], [-4.718, 0.908, 0.286], [-3.145, 3.632, 0.286], [-1.573, 0.908, 0.286], [-7.864, 0.908, 2.252], [-3.145, -1.816, 2.252], [-6.291, -1.816, 2.252], [-4.718, 0.908, 2.252], [-3.145, 3.632, 2.252], [-1.573, 0.908, 2.252], [-6.291, 0.0, 2.919], [-4.718, 2.724, 2.919], [-4.718, -2.724, 2.919], [-3.145, 0.0, 2.919], [-7.864, -2.724, 2.919], [0.0, 0.0, 2.919], [-6.288, 0.002, 4.818], [-4.714, 2.727, 4.821], [-4.716, -2.725, 4.816], [-3.143, 0.0, 4.818], [-7.864, -2.724, 4.817], [-0.0, -0.001, 4.82], [-7.864, 0.907, 5.38], [-3.146, -1.817, 5.382], [-6.292, -1.817, 5.377], [-4.716, 0.91, 5.38], [-3.141, 3.632, 5.395], [-1.573, 0.91, 5.388], [-6.292, -1.821, 7.338], [-7.873, 0.905, 7.348], [-3.143, -1.811, 7.353], [-4.712, 0.912, 7.349], [-1.57, 0.913, 7.36], [-3.141, 3.635, 7.376], [-6.292, -0.005, 7.98], [-4.722, 2.724, 8.004], [-4.722, -2.724, 7.999], [-3.142, 0.005, 8.007], [-0.006, 0.006, 8.019], [-7.85, -2.721, 8.033], [-6.294, 0.022, 9.862], [-4.701, -2.74, 9.894], [-4.718, 2.727, 9.919], [-3.135, 0.007, 9.922], [-0.012, 0.006, 9.944], [-1.57, 2.712, 9.951], [-4.723, 0.904, 10.379], [-3.14, 3.628, 10.39], [-7.861, 0.904, 10.4], [-3.158, -1.818, 10.4], [-1.577, 0.91, 10.48], [-6.264, -1.798, 10.482], [-5.988, -1.536, 12.347], [-3.21, 3.636, 12.53], [-7.761, 0.588, 12.55], [-4.743, 0.915, 12.558], [-3.224, -1.712, 12.555], [-1.811, 0.943, 12.706], [-6.192, -3.142, 14.23], [-4.756, 2.793, 14.618], [-6.218, -0.278, 14.686], [-9.016, -0.487, 14.856], [-3.424, -0.544, 15.024], [-2.311, 1.998, 15.51], [-3.954, -3.381, 15.824], [-4.683, 1.156, 17.004], [-5.534, -1.502, 17.084], [-3.987, 3.93, 17.096], [-6.366, -4.236, 17.028], [-7.153, 0.41, 18.352], [-7.921, -2.299, 18.385], [-3.168, -2.329, 18.46], [-2.41, 0.412, 18.389], [-3.195, 5.09, 19.797], [-3.95, 2.346, 19.808], [-5.582, -3.092, 19.775], [-4.795, -0.361, 19.756], [-2.414, -1.136, 21.14], [-6.375, 1.573, 21.144], [-1.585, 1.576, 21.248], [-7.146, -1.154, 21.183]]}, "structure_relaxed_in_r2scan": {"lattice_angstrom": [[-3.145, 5.448, 0.0], [-6.291, -5.448, 0.0], [1.596, 3.799, 37.649]], "species": ["Au", "Au", "Au", "Au", "Au", "Au", "Au", "Au", "Au", "Au", "Au", "Al", "Al", "Al", "Al", "Al", "Al", "N", "N", "N", "N", "N", "N", "Ga", "Ga", "Ga", "Ga", "Ga", "Ga", "N", "N", "N", "N", "N", "N", "Al", "Al", "Al", "Al", "Al", "Al", "N", "N", "N", "N", "N", "N", "Ga", "Ga", "Ga", "Ga", "Ga", "Ga", "N", "N", "N", "N", "N", "N", "Al", "Al", "Al", "Al", "Al", "Al", "N", "N", "N", "N", "N", "N", "Ga", "Ga", "Ga", "Ga", "Ga", "Ga", "N", "N", "N", "N", "N", "N", "Al", "Al", "Al", "Al", "Al", "Al", "N", "N", "N", "N", "N", "N", "Ga", "Ga", "Ga", "Ga", "Ga", "Ga", "N", "N", "N", "N", "N", "N", "Al", "Al", "Al", "Al", "Al", "Al", "N", "N", "N", "N", "N", "N", "Ga", "Au", "Au", "Au", "Au", "Au", "Au", "Au", "Au", "Au", "Au", "Au", "Au", "Au", "Au", "Au", "Au", "Au", "Au", "Au", "Au", "Au", "Au", "Au", "Au", "Au", "Au", "Au", "Au"], "cartesian_positions_angstrom": [[-5.672, -2.994, -15.352], [-3.196, 5.163, -15.278], [-4.89, -0.267, -15.217], [-3.925, 2.422, -15.12], [-1.922, 2.721, -13.002], [-6.889, -0.397, -12.978], [-3.268, 0.37, -12.965], [-5.565, 1.91, -12.857], [-4.636, -1.974, -12.902], [-6.009, -4.308, -12.828], [-4.222, 4.243, -12.771], [-4.731, 2.741, -10.509], [-6.296, 0.006, -10.51], [-1.562, 2.721, -10.494], [-0.009, 0.013, -10.507], [-4.713, -2.726, -10.486], [-3.129, -0.004, -10.48], [-4.715, 0.908, -9.928], [-3.137, 3.632, -9.92], [-6.289, -1.812, -9.916], [-7.857, 0.909, -9.902], [-1.573, 0.915, -9.893], [-3.146, -1.811, -9.889], [-4.717, 0.91, -7.94], [-3.143, 3.634, -7.936], [-6.288, -1.812, -7.936], [-7.861, 0.908, -7.93], [-1.57, 0.912, -7.925], [-3.144, -1.814, -7.923], [-6.286, 0.002, -7.283], [-4.714, 2.724, -7.284], [-6.289, -5.448, -7.281], [-3.146, 0.005, -7.28], [-7.861, -2.718, -7.281], [-4.719, -2.723, -7.28], [-6.289, 0.001, -5.378], [-4.716, 2.724, -5.378], [-4.719, -2.724, -5.377], [-3.146, 0.002, -5.376], [-7.862, -2.722, -5.377], [0.001, -0.0, -5.377], [-7.863, 0.908, -4.817], [-3.145, -1.816, -4.818], [-6.291, -1.815, -4.816], [-4.718, 0.908, -4.816], [-3.146, 3.632, -4.816], [-1.572, 0.909, -4.817], [-7.864, 0.908, -2.846], [-3.145, -1.816, -2.846], [-6.291, -1.816, -2.846], [-4.718, 0.908, -2.846], [-3.145, 3.632, -2.846], [-1.573, 0.908, -2.846], [-6.291, 0.0, -2.178], [-4.718, 2.724, -2.178], [-4.718, -2.724, -2.178], [-3.145, 0.0, -2.178], [-7.864, -2.724, -2.178], [0.0, 0.0, -2.178], [-6.291, 0.0, -0.286], [-4.718, 2.724, -0.286], [-4.718, -2.724, -0.286], [-3.145, 0.0, -0.286], [-7.864, -2.724, -0.286], [0.0, 0.0, -0.286], [-7.864, 0.908, 0.286], [-3.145, -1.816, 0.286], [-6.291, -1.816, 0.286], [-4.718, 0.908, 0.286], [-3.145, 3.632, 0.286], [-1.573, 0.908, 0.286], [-7.864, 0.908, 2.252], [-3.145, -1.816, 2.252], [-6.291, -1.816, 2.252], [-4.718, 0.908, 2.252], [-3.145, 3.632, 2.252], [-1.573, 0.908, 2.252], [-6.291, 0.0, 2.919], [-4.718, 2.724, 2.919], [-4.718, -2.724, 2.919], [-3.145, 0.0, 2.919], [-7.864, -2.724, 2.919], [0.0, 0.0, 2.919], [-6.293, 0.0, 4.818], [-4.718, 2.726, 4.821], [-4.72, -2.725, 4.818], [-3.146, 0.0, 4.818], [-7.868, -2.725, 4.818], [-0.004, -0.001, 4.82], [-7.868, 0.906, 5.382], [-3.148, -1.816, 5.386], [-6.295, -1.818, 5.379], [-4.719, 0.908, 5.382], [-3.146, 3.631, 5.395], [-1.576, 0.909, 5.389], [-6.298, -1.823, 7.341], [-7.88, 0.903, 7.348], [-3.147, -1.811, 7.356], [-4.714, 0.91, 7.348], [-1.577, 0.912, 7.362], [-3.145, 3.633, 7.374], [-6.294, -0.004, 7.976], [-4.725, 2.721, 8.009], [-4.726, -2.726, 7.994], [-3.147, 0.004, 8.017], [-0.013, 0.003, 8.02], [-7.856, -2.722, 8.036], [-6.305, 0.025, 9.857], [-4.712, -2.744, 9.887], [-4.725, 2.725, 9.918], [-3.142, 0.007, 9.933], [-0.022, 0.006, 9.942], [-1.578, 2.712, 9.954], [-4.735, 0.904, 10.412], [-3.148, 3.63, 10.403], [-7.873, 0.901, 10.396], [-3.167, -1.823, 10.402], [-1.583, 0.911, 10.494], [-6.27, -1.796, 10.47], [-5.994, -1.507, 12.326], [-3.302, 3.578, 12.521], [-7.76, 0.563, 12.527], [-4.737, 0.881, 12.586], [-3.238, -1.751, 12.538], [-1.793, 0.984, 12.706], [-6.09, -3.113, 14.194], [-4.807, 2.853, 14.65], [-6.325, -0.332, 14.692], [-9.112, -0.476, 14.788], [-3.499, -0.497, 14.944], [-2.282, 1.999, 15.317], [-3.933, -3.437, 15.858], [-4.601, 1.178, 16.999], [-5.456, -1.471, 17.081], [-3.935, 3.926, 17.112], [-6.387, -4.22, 16.95], [-7.171, 0.407, 18.283], [-7.888, -2.302, 18.302], [-3.128, -2.35, 18.435], [-2.359, 0.403, 18.39], [-3.165, 5.088, 19.788], [-3.9, 2.348, 19.777], [-5.597, -3.088, 19.72], [-4.807, -0.357, 19.697], [-2.411, -1.123, 21.106], [-6.385, 1.579, 21.074], [-1.557, 1.571, 21.294], [-7.121, -1.169, 21.2]]}}], "notes_on_the_results": {"notes": ["at hole barriers under 0.60 eV the Fermi level is inside r²SCAN's own valence band, whose holes may hold the barrier up", "the search could add or remove atoms at the chemical potentials given, as if from a reservoir, and the interface energy includes what that gained; had the two crystals been their only source, with pure elements left over or the alloy's proportions shifted, the same cells would give 1.68 J/m², or less if those elements reacted in turn"]}, "run_times": ["structure search with the learned potential PET-MAD, 8 runs (77 to 178 atoms): 249 to 749 s each on 16 vCPUs (AMD EPYC, Intel Xeon).", "r²SCAN relaxation in our DFT code, 4 runs (148 to 178 atoms): 166 to 382 s each on 16 vCPUs (Intel Xeon).", "r²SCAN single point in our DFT code (178 atoms): 1,921 s on 16 vCPUs (Intel Xeon).", "r²SCAN single point in our DFT code, 3 runs (148 to 178 atoms): 361 to 556 s each on 16 vCPUs (AMD EPYC)."]}